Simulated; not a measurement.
{"formula": "CuNi(CN)4", "space_group": "Cmcm", "property": "orbital make-up of the electronic states", "method": {"name": "r²SCAN+rVV10, with Löwdin's projections of the states", "program": "our DFT code", "known_error": "In our tests on 61 crystals, our DFT code and VASP agreed within 0.05 eV on a centre and 1 point on a share nine times in ten, but another choice of orbitals often changes a share by 10 to 60% of itself, and typically moves a centre by 0.1 eV, or by 0.3 for an early metal's d and 0.7 for a metal's p."}, "notes": ["Our DFT code projects the states on free atoms' orbitals, made orthogonal by Löwdin's method, and our own script averages over energy, so counts and shares are approximate.", "A shell's centre is the mean energy of the middle 80% of its filled states, over all its element's atoms, and its marks are the means around their 10% and 90% points. Its count includes its share of the bonds, so a formally empty shell has one too.", "What a shell has below the lowest energy that is counted, as in the 2s bands of N, O and F, is left out, so its count can be short.", "Energies are from the valence-band top, and states are counted down to −12 eV. A shell may have gaps between its marks, so its centre is a mean and needn't be a level. Weight in a distant band can pull a mark far out, and the centre too.", "The shares of the highest filled and the lowest empty state are means over any states that are degenerate with them. Those within 0.3 eV can differ, since a flatter band nearby can outweigh that state.", "The rest of the states lies in shells that aren't named, such as most elements' outer s, or in no orbital, as between the atoms. Most metals' empty p shells aren't projected on, so their neighbours' counts and shares take in part of that weight.", "The remaining notes are on the crystal's structure and ground state.", "Without a U, the gap in r²SCAN+rVV10 of a compound with moments on an open d shell can be several times too narrow.", "r²SCAN+rVV10 can choose the wrong magnetic order, or give one to a crystal that really has none."], "values": {"filled_shells": {"Cu 3d": {"electrons_per_atom": 9.2, "centre_eV": -3.08, "lower_mark_eV": -5.8, "upper_mark_eV": -1.7}, "Ni 3d": {"electrons_per_atom": 8.6, "centre_eV": -1.69, "lower_mark_eV": -5.3, "upper_mark_eV": -0.2}, "C 2p": {"electrons_per_atom": 2.5, "centre_eV": -4.13, "lower_mark_eV": -6.8, "upper_mark_eV": -2.4}, "N 2p": {"electrons_per_atom": 3.7, "centre_eV": -4.23, "lower_mark_eV": -7.7, "upper_mark_eV": -1.8}}, "shares_within_0.3_eV_of_the_valence_band_top_percent": {"Ni 3d": 82, "N 2p": 5, "C 2p": 3, "Cu 3d": 1, "the rest": 9}, "shares_within_0.3_eV_of_the_conduction_band_bottom_percent": {"Cu 3d": 60, "N 2p": 16, "Ni 3d": 2, "C 2p": 2, "the rest": 20}, "shares_of_the_highest_filled_state_percent": {"Ni 3d": 78, "N 2p": 8, "C 2p": 4, "Cu 3d": 2, "the rest": 9}, "shares_of_the_lowest_empty_state_percent": {"Cu 3d": 60, "N 2p": 15, "Ni 3d": 4, "C 2p": 2, "the rest": 20}}, "structure": {"cell": {"a": 9.813, "b": 9.863, "c": 5.981}, "sites": [["Cu", "4c", 0, 0.1126, 0.25], ["Ni", "4c", 0, 0.612, 0.25], ["C", "4c", 0, 0.4266, 0.25], ["C", "4c", 0, 0.7977, 0.25], ["C", "8g", 0.1867, 0.6124, 0.25], ["N", "4c", 0, 0.3091, 0.25], ["N", "4c", 0, 0.9154, 0.25], ["N", "8g", 0.1954, 0.1127, 0.25]], "relaxed_in": "r²SCAN+rVV10", "starting_structure": "a calculated one from the Materials Cloud three-dimensional crystals database, as copied in the data set Massive Atomic Diversity"}, "ground_state": {"method": "r²SCAN+rVV10", "program": "our DFT code", "energy_above_hull_meV_per_atom": 406, "magnetic_order": "antiferromagnetic"}, "run_times": {"this_property": ["Our DFT code, r²SCAN+rVV10 single point with density of states (40 atoms, 60 k-points, 320-point k-mesh for the density of states, spin-polarised): 3.7 min on 16 vCPUs (AMD EPYC)."]}}